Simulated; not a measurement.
{"formula": "Cu2BeSiTe4", "space_group": "I-42m", "property": "point defect", "of": {"defect": "Cu vacancy"}, "method": {"name": "r²SCAN+rVV10 supercell at one k-point, searched from several starting structures in PBEsol, corrected for its size, and set against HSE06's band edges", "program": "VASP 6.6.1, with our DFT code for the band edges and the permittivity, and pydefect 0.10.1 for the correction", "known_error": "This sort of defect wasn't checked systematically, but donors' levels deeper than 0.1 eV were 0.4 eV from measured ones on average, and anion vacancies' 0.6 eV; formation energies were 0.5 eV off for Schottky and Frenkel pairs, nearly all in halides, and a like calculation of neutral oxygen vacancies was 0.8 eV off."}, "notes": ["Charges from +1 to −1 were calculated, in a supercell of 48 atoms whose images lie 10.9 Å apart. There, at one mean-value k-point, away from Γ, VASP relaxed six defect structures with PBEsol, and then, with r²SCAN+rVV10, the best at each charge that the defect held. A relaxation stops, often at its first step in the second functional, once it is predicted to gain under 4 meV more in the first or 8 meV in the second, and that gain is counted. One that runs out of steps may have up to 50 meV left. The size correction (after Kumagai and Oba) uses a static permittivity of 11.9 to 12.0 by axis.", "The remaining notes are on the crystal's structure and ground state.", "The ground state's two gaps alone don't show whether spin–orbit coupling has inverted the bands.", "r²SCAN+rVV10 puts Cu's and Ag's filled d levels too high, so such a compound's gap is typically 0.6 to 1.1 eV too narrow, and can close.", "With spin–orbit coupling a gap in r²SCAN+rVV10 is usually too narrow, unless the bands are inverted, so it needn't be nearer the real one than the gap without."], "caution": "Some of these results are doubtful; see the notes after them.", "values": {"host_band_gap_eV": 0.82, "stable_charges": [0, -1], "transition_levels": [{"charges": "0/-1", "above_valence_band_eV": 0.04, "below_conduction_band_eV": 0.78, "kind": "shallow acceptor"}], "formation_energy_with_fermi_level_at_valence_band_top_eV": {"0": 0.34, "-1": 0.38}, "formation_energy_with_fermi_level_in_mid_gap_eV": -0.03, "growth_for_these_energies": {"favours_the_defect": "most", "chemical_potentials_from_elements_at_0_K_eV": {"Cu": -0.1}, "in_equilibrium_with": ["the phases into which the crystal would decompose, in its place", "solid Cu₄Si from our own calculations", "solid Si₂Te₃ from our own calculations", "solid Cu₃SiTe₄ from Alexandria"]}}, "structure": {"cell": {"a": 5.786, "c": 11.838}, "sites": [["Cu", "4d", 0, 0.5, 0.25], ["Be", "2a", 0, 0, 0], ["Si", "2b", 0, 0, 0.5], ["Te", "8i", 0.244, 0.244, 0.1245]], "relaxed_in": "r²SCAN+rVV10", "starting_structure": "a calculated one, made by putting other elements into a structure from the Materials Project or the Crystallography Open Database and relaxing it with the learned potential PET-OMat"}, "ground_state": {"method": "r²SCAN+rVV10", "program": "our DFT code", "energy_above_hull_meV_per_atom": 33, "magnetic_order": "none"}, "notes_on_the_results": {"notes": ["Aligned by the mean electrostatic potential, HSE06's valence-band top lies 0.42 eV below r²SCAN+rVV10's, and its conduction-band bottom 0.08 eV above r²SCAN+rVV10's, whose gap is 0.31 eV with the supercell's settings. These values leave out spin–orbit coupling, which narrows the ground state's gap by 0.16 eV. Unless it is said below, a deep level stays put while those edges move, so its depth changes by that edge's shift.", "The level (0/−1) is shallow: no deeper state of its hole was found by a search that began in PBEsol, and a hydrogen-like model with a calculated band mass of 0.37 free-electron masses binds it by roughly 0.035 eV.", "At a charge of −1, its 4 nearest Te (at first 2.53 Å away) move about 0.15 Å inwards.", "These energies put the crystal 33 meV per atom above its competing phases of other formulas, so it is taken as level with them, which narrows the chemical potentials' range or fixes them.", "With the Fermi level less than 0.44 eV below the conduction-band bottom its energy is below zero, so it would form until it had pushed the Fermi level back."]}, "run_times": {"this_property": ["Our DFT code, r²SCAN single point, 2 runs (8 atoms): 6 s (75 k-points) and 17 s (200 k-points) on 4 vCPUs.", "Our DFT code, r²SCAN single point with band energies, 3 runs (8 atoms): from 8 s (5×5×5 k-mesh, bands at 4 k-points) to 18 s (147 k-points, bands at 71 k-points) on 4 vCPUs, summing to 35 s.", "Our DFT code, HSE06 single point with band energies (8 atoms, 75 k-points, bands at 3 k-points): 89 s on 16 vCPUs (AMD EPYC).", "Our DFT code, HSE06 single point (8 atoms, 75 k-points): 22 s on 16 vCPUs (AMD EPYC).", "Our DFT code, r²SCAN DFPT Γ-point phonons, permittivity and Born charges with their ground state (8 atoms, 200 k-points, further k-points of its own for the field's response): 2.7 min on 4 vCPUs (AMD EPYC 9R45).", "pydefect, finite-size charge corrections, 5 runs: 2 to 3 s each on 4 vCPUs (AMD EPYC), summing to 11 s.", "Its runs, timed or not, include those on the perfect crystal, and any on an element, but not those behind its hull of competing phases."]}}